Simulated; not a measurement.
{"formula": "InGa2PaCl8", "space_group": "P2/m", "property": "spin–orbit splittings at the band edges", "method": {"name": "r²SCAN with spin–orbit coupling", "program": "dft", "known_error": "In our tests on 11 semiconductors with no atom heavier than tellurium, r²SCAN's split-off energies were typically 5% under the measured ones (in Carrier and Wei, arXiv:cond-mat/0403409), while its gaps are usually too narrow, and its spin splittings have had only one test against measurement (Sakano et al., arXiv:1205.3005)."}, "notes": ["The bands, and so the gap, were made self-consistent with spin–orbit coupling, with no atom moved.", "The crystal has an inversion, which with time reversal keeps every level twofold, so no band's spins are split.", "Coordinates of k are in the reciprocal axes of the conventional cell.", "The remaining notes are on the crystal's structure and ground state.", "Few compounds of Pa have been made, so a missing competing phase is likelier than usual.", "Where empty 5f levels set the gap, that in r²SCAN+rVV10 can be far narrower than a hybrid functional's, and we haven't tested it against measurement.", "With spin–orbit coupling a gap in r²SCAN+rVV10 is usually too narrow, so it needn't be nearer the real one than the gap without."], "caution": "The crystal's structure or ground state is in some doubt; see the notes after the results.", "values": {"r²SCAN_gap_without_the_coupling_eV": 1.19, "r²SCAN_gap_with_the_coupling_eV": 1.03, "valence_top_at": "near k = (0.33, 0, −0.25)", "conduction_bottom_at": "zone-boundary point k = (0.5, 0, 0)", "valence_spin_splitting_meV": 0, "valence_spin_splitting_coefficient_α_eV_Å": 0, "conduction_spin_splitting_meV": 0, "conduction_spin_splitting_coefficient_α_eV_Å": 0}, "structure": {"cell": {"a": 7.221, "b": 9.172, "c": 5.897, "beta": 108.47}, "sites": [["In", "1a", 0, 0, 0], ["Ga", "2l", 0.5, 0.2104, 0.5], ["Pa", "1b", 0, 0.5, 0], ["Cl", "2m", 0.2656, 0, 0.5338], ["Cl", "2n", 0.2127, 0.5, 0.4319], ["Cl", "4o", 0.2238, 0.2938, 0.9422]], "relaxed_in": "r²SCAN+rVV10", "starting_structure": "a calculated one from the Alexandria database"}, "ground_state": {"method": "r²SCAN+rVV10", "program": "dft", "energy_above_hull_meV_per_atom": 135, "magnetic_order": "none"}, "notes_on_the_results": {"notes": ["Without the coupling, the conduction edge at the zone-boundary point k = (0.5, 0, −0.5) has three levels within 272 meV. With it, the second pair of levels there lies 351 meV higher than the first, and the third 457 meV higher. The closest fit to one threefold level has a split-off energy of 313 meV. That doesn't count as a value, since they may be unrelated f levels of Pa.", "Without the coupling, the valence edge isn't a threefold level that lies clear of the other bands, so it gets no split-off energy.", "The remaining notes are on the crystal's structure and ground state.", "The crystal's relaxation moved far from the starting structure."]}, "run_times": {"this_property": ["r²SCAN single point, 2 runs (12 atoms): 17 s (36 k-points) and 36 s (120 k-points) on 4 vCPUs (Intel Xeon).", "r²SCAN single point with band energies (12 atoms, 36 k-points, bands at 78 k-points): 19 s on 16 vCPUs (Intel Xeon).", "r²SCAN single point with band energies, 2 runs (12 atoms, 36 k-points): 26 s (bands at 20 k-points) and 29 s (bands at 22 k-points) on 4 vCPUs (Intel Xeon).", "r²SCAN+SOC single point with band energies (12 atoms, 36 k-points, with a search for the band edges over many further k-points): 7 s on 16 vCPUs (AMD EPYC).", "Together these used 14 vCPU-minutes."]}}